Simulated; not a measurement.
{"formula": "C26H20N2S6", "space_group": "P-1", "property": "spin–orbit splittings at the band edges", "method": {"name": "r²SCAN with spin–orbit coupling", "program": "dft", "known_error": "In our tests on 11 semiconductors with no atom heavier than tellurium, r²SCAN's split-off energies were typically 5% under the measured ones (in Carrier and Wei, arXiv:cond-mat/0403409), while its gaps are usually too narrow, and its spin splittings have had only one test against measurement (Sakano et al., arXiv:1205.3005)."}, "notes": ["The bands, and so the gap, were made self-consistent with spin–orbit coupling, with no atom moved.", "The crystal has an inversion, which with time reversal keeps every level twofold, so no band's spins are split.", "Coordinates of k are in the reciprocal axes of the conventional cell."], "caution": "The crystal's structure or ground state is in some doubt; see the notes after the results.", "values": {"r²SCAN_gap_without_the_coupling_eV": 0.65, "r²SCAN_gap_with_the_coupling_eV": 0.65, "valence_top_at": "zone-boundary point k = (0, 0.5, 0)", "conduction_bottom_at": "zone-boundary point k = (0, 0.5, 0)", "valence_spin_splitting_meV": 0, "valence_spin_splitting_coefficient_α_eV_Å": 0, "conduction_spin_splitting_meV": 0, "conduction_spin_splitting_coefficient_α_eV_Å": 0}, "structure": {"cell": {"a": 7.348, "b": 7.725, "c": 11.104, "alpha": 72.36, "beta": 74.05, "gamma": 88.53}, "sites": [["C", "2i", 0.005, 0.4615, 0.0635], ["C", "2i", 0.0704, 0.8883, 0.2224], ["C", "2i", 0.0779, 0.0607, 0.9576], ["C", "2i", 0.0831, 0.1488, 0.8238], ["C", "2i", 0.0809, 0.3576, 0.2785], ["C", "2i", 0.1394, 0.6642, 0.8324], ["C", "2i", 0.2028, 0.8522, 0.5973], ["C", "2i", 0.2196, 0.0056, 0.141], ["C", "2i", 0.2292, 0.0945, 0.006], ["C", "2i", 0.2383, 0.2689, 0.7422], ["C", "2i", 0.3431, 0.7641, 0.5091], ["C", "2i", 0.3825, 0.2139, 0.92], ["C", "2i", 0.3865, 0.3, 0.7899], ["H", "2i", 0.0648, 0.8202, 0.3246], ["H", "2i", 0.1041, 0.9282, 0.547], ["H", "2i", 0.2416, 0.3374, 0.6405], ["H", "2i", 0.2746, 0.944, 0.6298], ["H", "2i", 0.27, 0.6704, 0.4787], ["H", "2i", 0.3357, 0.0322, 0.1771], ["H", "2i", 0.422, 0.8698, 0.4205], ["H", "2i", 0.444, 0.6905, 0.5589], ["H", "2i", 0.4984, 0.2389, 0.9567], ["H", "2i", 0.506, 0.3935, 0.7257], ["N", "2i", 0.0873, 0.7187, 0.7169], ["S", "2i", 0.1759, 0.3251, 0.401], ["S", "2i", 0.1927, 0.5012, 0.1205], ["S", "2i", 0.34, 0.7342, 0.8471]], "relaxed_in": "r²SCAN+rVV10", "starting_structure": "a measured one from the Crystallography Open Database"}, "ground_state": {"method": "r²SCAN+rVV10", "program": "dft", "energy_above_hull_meV_per_atom": 161, "magnetic_order": "none"}, "notes_on_the_results": {"notes": ["Without the coupling, neither edge is a threefold level that lies clear of the other bands, so no split-off energy is given.", "The remaining notes are on the crystal's structure and ground state.", "Its volume ends 5% smaller than in the measured structure from which it began. The calculation leaves out thermal and zero-point expansion.", "In our tests on crystals of molecules, so narrow a gap in r²SCAN+rVV10 was typically 25 to 40% narrower than HSE06's, which may itself be too narrow."]}, "run_times": {"this_property": ["r²SCAN single point, 2 runs (54 atoms): 7 s (18 k-points) and 50 s (84 k-points) on 16 vCPUs.", "r²SCAN single point with band energies, 2 runs (54 atoms, 48 k-points): 10 s (bands at 7 k-points) and 27 s (bands at 154 k-points) on 16 vCPUs (AMD EPYC).", "r²SCAN+SOC single point with band energies (54 atoms, 36 k-points, with a search for the band edges over many further k-points): 24 s on 16 vCPUs (AMD EPYC).", "Together these used 31 vCPU-minutes."]}}